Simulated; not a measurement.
{"formula": "C24H24CuN6O8S2", "space_group": "P-1", "property": "electric field gradients and quadrupole couplings", "method": {"name": "r²SCAN+rVV10", "program": "dft", "known_error": "In our tests on 74 crystals, none a known magnet or with a U, 83 quadrupole couplings lay typically 10% from the measured ones, but small ones can be far off, and in four salts with nearly degenerate d orbitals Fe's Mössbauer splittings were mostly 1.6 to 3 times too large."}, "notes": ["The gradients are for atoms at rest. Vzz is the tensor's principal value of largest size. A coupling is the size of eQVzz/h, for the isotope's tabulated quadrupole moment Q (Stone, IAEA, INDC(NDS)-0833, 2021). A site's number counts its element's sites in the structure's order.", "The gradients are those of the magnetic state, whose order, uneven filling of the orbitals or slight distortion can give a site a gradient or an asymmetry that the structure's symmetry forbids. Where it makes a site's atoms differ, the largest is given. An NQR line leaves out the hyperfine field of that order, which would split it.", "Our tests had no ²H, and no ¹⁴N in a molecule. Where water or a CH₃, NH₃ or NH₄ group turns, a measured coupling is an average, and can be far smaller.", "The remaining notes are on the crystal's structure and ground state.", "r²SCAN binds monovalent Cu in oxides too weakly against divalent Cu and the metal, by about 0.1 eV for each Cu atom in our test against measurement. So it makes Cu₂O unstable against CuO and Cu, though the real one is stable.", "Without a U, the gap in r²SCAN+rVV10 of a compound with moments on an open d shell can be several times too narrow.", "r²SCAN+rVV10 can choose the wrong magnetic order, or give one to a crystal that really has none."], "caution": "Some of these results are doubtful; see the notes after them.", "values": {"sites": {"N1": {"Vzz_1e21_V_per_m2": -4.83, "asymmetry": 0.54, "isotope": "14N", "quadrupole_coupling_size_MHz": 2.39, "highest_NQR_line_MHz": 2.11}, "N2": {"Vzz_1e21_V_per_m2": -10.8, "asymmetry": 0.37, "isotope": "14N", "quadrupole_coupling_size_MHz": 5.34, "highest_NQR_line_MHz": 4.5}, "N3": {"Vzz_1e21_V_per_m2": -10.4, "asymmetry": 0.29, "isotope": "14N", "quadrupole_coupling_size_MHz": 5.16, "highest_NQR_line_MHz": 4.25}, "H1": {"Vzz_1e21_V_per_m2": 2.89, "asymmetry": 0.05, "isotope": "2H", "quadrupole_coupling_size_MHz": 0.2, "highest_NQR_line_MHz": 0.152}, "H2": {"Vzz_1e21_V_per_m2": 2.8, "asymmetry": 0.07, "isotope": "2H", "quadrupole_coupling_size_MHz": 0.194, "highest_NQR_line_MHz": 0.149}, "H3": {"Vzz_1e21_V_per_m2": 3.15, "asymmetry": 0.09, "isotope": "2H", "quadrupole_coupling_size_MHz": 0.218, "highest_NQR_line_MHz": 0.168}, "H4": {"Vzz_1e21_V_per_m2": 2.81, "asymmetry": 0.06, "isotope": "2H", "quadrupole_coupling_size_MHz": 0.194, "highest_NQR_line_MHz": 0.149}, "H5": {"Vzz_1e21_V_per_m2": 2.87, "asymmetry": 0.07, "isotope": "2H", "quadrupole_coupling_size_MHz": 0.198, "highest_NQR_line_MHz": 0.152}, "H6": {"Vzz_1e21_V_per_m2": 2.99, "asymmetry": 0.12, "isotope": "2H", "quadrupole_coupling_size_MHz": 0.207, "highest_NQR_line_MHz": 0.161}, "H7": {"Vzz_1e21_V_per_m2": 3.36, "asymmetry": 0.11, "isotope": "2H", "quadrupole_coupling_size_MHz": 0.232, "highest_NQR_line_MHz": 0.18}, "H8": {"Vzz_1e21_V_per_m2": 3.56, "asymmetry": 0.1, "isotope": "2H", "quadrupole_coupling_size_MHz": 0.246, "highest_NQR_line_MHz": 0.191}, "H9": {"Vzz_1e21_V_per_m2": 2.85, "asymmetry": 0.05, "isotope": "2H", "quadrupole_coupling_size_MHz": 0.197, "highest_NQR_line_MHz": 0.15}, "H10": {"Vzz_1e21_V_per_m2": 2.78, "asymmetry": 0.06, "isotope": "2H", "quadrupole_coupling_size_MHz": 0.192, "highest_NQR_line_MHz": 0.147}, "H11": {"Vzz_1e21_V_per_m2": 2.78, "asymmetry": 0.06, "isotope": "2H", "quadrupole_coupling_size_MHz": 0.192, "highest_NQR_line_MHz": 0.147}, "H12": {"Vzz_1e21_V_per_m2": 2.86, "asymmetry": 0.03, "isotope": "2H", "quadrupole_coupling_size_MHz": 0.197, "highest_NQR_line_MHz": 0.15}, "Cu": {"Vzz_1e21_V_per_m2": -15.7, "asymmetry": 0.47, "Vzz_axis": "at 86° to its shortest bond (to N)", "isotope": "63Cu", "quadrupole_coupling_size_MHz": 83.5, "highest_NQR_line_MHz": 43.2}, "C1": {"Vzz_1e21_V_per_m2": 3.35, "asymmetry": 0.08}, "C2": {"Vzz_1e21_V_per_m2": 2.49, "asymmetry": 0.21}, "C3": {"Vzz_1e21_V_per_m2": 2.99, "asymmetry": 0.12}, "C4": {"Vzz_1e21_V_per_m2": 3.0, "asymmetry": 0.18}, "C5": {"Vzz_1e21_V_per_m2": -3.19, "asymmetry": 0.38}, "C6": {"Vzz_1e21_V_per_m2": -2.3, "asymmetry": 0.55}, "C7": {"Vzz_1e21_V_per_m2": -2.55, "asymmetry": 0.81}, "C8": {"Vzz_1e21_V_per_m2": -2.15, "asymmetry": 0.41}, "C9": {"Vzz_1e21_V_per_m2": 2.71, "asymmetry": 0.24}, "C10": {"Vzz_1e21_V_per_m2": 3.3, "asymmetry": 0.13}, "C11": {"Vzz_1e21_V_per_m2": 3.09, "asymmetry": 0.2}, "C12": {"Vzz_1e21_V_per_m2": 3.2, "asymmetry": 0.06}, "O1": {"Vzz_1e21_V_per_m2": 12.7, "asymmetry": 0.1, "isotope": "17O", "quadrupole_coupling_size_MHz": 7.87, "highest_NQR_line_MHz": 2.36}, "O2": {"Vzz_1e21_V_per_m2": 12.7, "asymmetry": 0.16, "isotope": "17O", "quadrupole_coupling_size_MHz": 7.84, "highest_NQR_line_MHz": 2.34}, "O3": {"Vzz_1e21_V_per_m2": -12.3, "asymmetry": 0.67, "isotope": "17O", "quadrupole_coupling_size_MHz": 7.64, "highest_NQR_line_MHz": 2.13}, "O4": {"Vzz_1e21_V_per_m2": 12.3, "asymmetry": 0.11, "isotope": "17O", "quadrupole_coupling_size_MHz": 7.59, "highest_NQR_line_MHz": 2.27}, "S": {"Vzz_1e21_V_per_m2": -1.79, "asymmetry": 0.69, "isotope": "33S", "quadrupole_coupling_size_MHz": 3.0, "highest_NQR_line_MHz": 1.61}}}, "structure": {"cell": {"a": 5.799, "b": 6.892, "c": 15.115, "alpha": 100.84, "beta": 98.94, "gamma": 95.57}, "sites": [["N", "2i", 0.1565, 0.1606, 0.9196], ["N", "2i", 0.1622, 0.8079, 0.5548], ["N", "2i", 0.3588, 0.7727, 0.5342], ["H", "2i", -0.0142, 0.549, 0.4163], ["H", "2i", -0.0147, 0.4064, 0.2521], ["H", "2i", 0.083, 0.2902, 0.9224], ["H", "2i", 0.181, 0.0348, 0.3841], ["H", "2i", 0.1897, 0.8715, 0.2233], ["H", "2i", 0.2506, 0.7237, 0.0335], ["H", "2i", 0.3248, 0.194, 0.955], ["H", "2i", 0.2883, 0.7507, 0.9377], ["H", "2i", 0.2889, 0.3515, 0.7142], ["H", "2i", 0.2865, 0.2176, 0.5484], ["H", "2i", 0.5017, 0.9811, 0.8595], ["H", "2i", 0.5134, 0.8255, 0.6992], ["Cu", "1a", 0, 0, 0], ["C", "2i", 0.0307, 0.0266, 0.3303], ["C", "2i", 0.0363, 0.9369, 0.2409], ["C", "2i", 0.1422, 0.5709, 0.3868], ["C", "2i", 0.1427, 0.4917, 0.2958], ["C", "2i", 0.1577, 0.0688, 0.8272], ["C", "2i", 0.1697, 0.8918, 0.6473], ["C", "2i", 0.3471, 0.6806, 0.4421], ["C", "2i", 0.3476, 0.5237, 0.26], ["C", "2i", 0.3542, 0.9805, 0.8058], ["C", "2i", 0.3612, 0.8932, 0.7165], ["C", "2i", 0.446, 0.373, 0.685], ["C", "2i", 0.4454, 0.2975, 0.5931], ["O", "2i", 0.1894, 0.5575, 0.0944], ["O", "2i", 0.2244, 0.2267, 0.1225], ["O", "2i", 0.2674, 0.8274, 0.9968], ["O", "2i", 0.4208, 0.5458, 0.8746], ["S", "2i", 0.3375, 0.433, 0.1421]], "relaxed_in": "r²SCAN+rVV10", "starting_structure": "a measured one from the Crystallography Open Database"}, "ground_state": {"method": "r²SCAN+rVV10", "program": "dft", "energy_above_hull_meV_per_atom": 249, "magnetic_order": "ferromagnetic", "kind_of_order_is_decided_in_this_method": false}, "notes_on_the_results": {"notes": ["By Löwdin's projections, Cu's d orbitals hold 9.34 electrons, and dxy + dx²−y² − (dxz + dyz)/2 − dz² is −0.57, with z along the axis of Vzz. These counts move charge from anions to cations, so they compare only between sites with like neighbours, and to about 0.03 electron. A positive imbalance makes Vzz more positive, but uneven p orbitals, which aren't counted, often outweigh it.", "Where the asymmetry is near 1, Vzz's sign and axis say little.", "The remaining notes are on the crystal's structure and ground state.", "The magnetic order is undecided, since the lowest states are too close to rank with confidence.", "The gap depends on the order: in r²SCAN+rVV10 and on the same k-points, another state, with opposed spins and no net moment, has a gap that is 0.09 eV wider."]}, "run_times": {"this_property": ["r²SCAN+rVV10 single point with electric field gradients (65 atoms, 84 k-points, spin-polarised): 2.7 min on 16 vCPUs (AMD EPYC).", "r²SCAN+rVV10 single point (65 atoms, 84 k-points, spin-polarised): 3.8 min on 16 vCPUs (AMD EPYC).", "Together these used 1.7 vCPU-hours."]}}